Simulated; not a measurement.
{"series": "A free film of a compound in the phase polar orthorhombic (Pca2₁) with (010) faces, 6 layers of cations thick, in a 2×1 cell, at its crystal's own lattice, bare, doped with 1 × (1 Ti for the host's cation) in the cell", "what_changes": "the compound", "about": "These values are gathered from the members' own records, and the series may have further members that aren't given here. A pair of members is compared in the methods that have both. The methods disagree on it if two put it in opposite orders, each by more than any stated margin, and it's otherwise too close to tell if one is within that margin. Signs are counted likewise. A percentage is null where the mean size is within the margin. Agreement between methods doesn't show that they're right.", "quantities": [{"quantity": "the segregation energy from the middle to the top layer, in eV for each atom of the first-named dopant", "methods_and_checks": ["Single points, in VASP unless another code is named, on r²SCAN+rVV10 structures that the learned potential PET-MAD searched, at 0 K with static nuclei. One-shot HSE06 is HSE06's energy and levels on r²SCAN+rVV10's orbitals, without self-consistency. Each member is in the lowest form that was found to keep its phase and its dopants' depth, and their sites in those needn't be alike. r²SCAN+rVV10's segregation energies, against 4 estimated from annealed surfaces (Y in ZrO2 and Al2O3, Ca in MgO and Mg in Al2O3): 143% off on average (our mark is 50%), and 3 are too large in size; 4 of 4 have the right sign. This missed our marks. Their trends across dopants, and the solution energies, are unchecked. A search with twice the effort, from another seed, found a lower form, by over 0.05 eV a cell, in 3 of 35 of the dopants' depths that keep their phase. The largest gain was 1.05 eV a cell, or 70% of their mean solution energy."], "members": [{"member": "HfO2", "r²SCAN+rVV10": -0.781, "r²SCAN": -0.75, "PBEsol": -0.748, "LDA": -0.751, "one-shot HSE06": -0.727}, {"member": "ZrO2", "note": "Its record lists doubts.", "r²SCAN+rVV10": -0.496, "r²SCAN": -0.492, "PBEsol": -0.559, "LDA": -0.646, "one-shot HSE06": -0.623}, {"member": "Hf0.5Zr0.5O2", "note": "Its record lists doubts.", "r²SCAN+rVV10": -0.657, "r²SCAN": -0.637, "PBEsol": -0.666, "LDA": -0.767, "one-shot HSE06": -0.723}], "agreement": {"margin": 0.03, "all methods": {"on_each_member's_sign": {"agree": 3, "disagree": 0}, "on_each_pair's_order": {"agree": 2, "disagree": 0, "too_close_to_tell": 1}}, "r²SCAN against r²SCAN+rVV10": {"on_each_member's_sign": {"agree": 3, "disagree": 0}, "on_each_pair's_order": {"agree": 3, "disagree": 0}, "mean_difference": 0.0183, "mean_absolute_difference_as_percent_of_the_mean_size": 2.8, "mean_absolute_difference_in_changes_between_members_as_percent_of_their_mean_size": 9.5}, "PBEsol against r²SCAN+rVV10": {"on_each_member's_sign": {"agree": 3, "disagree": 0}, "on_each_pair's_order": {"agree": 3, "disagree": 0}, "mean_difference": -0.013, "mean_absolute_difference_as_percent_of_the_mean_size": 5.4, "mean_absolute_difference_in_changes_between_members_as_percent_of_their_mean_size": 33.7}, "LDA against r²SCAN+rVV10": {"on_each_member's_sign": {"agree": 3, "disagree": 0}, "on_each_pair's_order": {"agree": 2, "disagree": 0, "too_close_to_tell": 1}, "mean_difference": -0.0767, "mean_absolute_difference_as_percent_of_the_mean_size": 15.0, "mean_absolute_difference_in_changes_between_members_as_percent_of_their_mean_size": 63.2}, "one-shot HSE06 against r²SCAN+rVV10": {"on_each_member's_sign": {"agree": 3, "disagree": 0}, "on_each_pair's_order": {"agree": 2, "disagree": 0, "too_close_to_tell": 1}, "mean_difference": -0.0463, "mean_absolute_difference_as_percent_of_the_mean_size": 12.8, "mean_absolute_difference_in_changes_between_members_as_percent_of_their_mean_size": 63.5}}}, {"quantity": "the segregation energy from the middle to the second layer, in eV for each atom of the first-named dopant", "methods_and_checks": ["Single points, in VASP unless another code is named, on r²SCAN+rVV10 structures that the learned potential PET-MAD searched, at 0 K with static nuclei. One-shot HSE06 is HSE06's energy and levels on r²SCAN+rVV10's orbitals, without self-consistency. Each member is in the lowest form that was found to keep its phase and its dopants' depth, and their sites in those needn't be alike. r²SCAN+rVV10's segregation energies, against 4 estimated from annealed surfaces (Y in ZrO2 and Al2O3, Ca in MgO and Mg in Al2O3): 143% off on average (our mark is 50%), and 3 are too large in size; 4 of 4 have the right sign. This missed our marks. Their trends across dopants, and the solution energies, are unchecked. A search with twice the effort, from another seed, found a lower form, by over 0.05 eV a cell, in 3 of 35 of the dopants' depths that keep their phase. The largest gain was 1.05 eV a cell, or 70% of their mean solution energy."], "members": [{"member": "HfO2", "r²SCAN+rVV10": -0.461, "r²SCAN": -0.433, "PBEsol": -0.406, "LDA": -0.403, "one-shot HSE06": -0.4}, {"member": "ZrO2", "note": "Its record lists doubts.", "r²SCAN+rVV10": -0.324, "r²SCAN": -0.317, "PBEsol": -0.344, "LDA": -0.418, "one-shot HSE06": -0.431}, {"member": "Hf0.5Zr0.5O2", "note": "Its record lists doubts.", "r²SCAN+rVV10": -0.364, "r²SCAN": -0.352, "PBEsol": -0.367, "LDA": -0.456, "one-shot HSE06": -0.454}], "agreement": {"margin": 0.03, "all methods": {"on_each_member's_sign": {"agree": 3, "disagree": 0}, "on_each_pair's_order": {"agree": 0, "disagree": 2, "too_close_to_tell": 1}}, "r²SCAN against r²SCAN+rVV10": {"on_each_member's_sign": {"agree": 3, "disagree": 0}, "on_each_pair's_order": {"agree": 3, "disagree": 0}, "mean_difference": 0.0157, "mean_absolute_difference_as_percent_of_the_mean_size": 4.1, "mean_absolute_difference_in_changes_between_members_as_percent_of_their_mean_size": 15.3}, "PBEsol against r²SCAN+rVV10": {"on_each_member's_sign": {"agree": 3, "disagree": 0}, "on_each_pair's_order": {"agree": 2, "disagree": 0, "too_close_to_tell": 1}, "mean_difference": 0.0107, "mean_absolute_difference_as_percent_of_the_mean_size": 6.8, "mean_absolute_difference_in_changes_between_members_as_percent_of_their_mean_size": 54.7}, "LDA against r²SCAN+rVV10": {"on_each_member's_sign": {"agree": 3, "disagree": 0}, "on_each_pair's_order": {"agree": 1, "disagree": 1, "too_close_to_tell": 1}, "mean_difference": -0.0427, "mean_absolute_difference_as_percent_of_the_mean_size": 21.2, "mean_absolute_difference_in_changes_between_members_as_percent_of_their_mean_size": 110.9}, "one-shot HSE06 against r²SCAN+rVV10": {"on_each_member's_sign": {"agree": 3, "disagree": 0}, "on_each_pair's_order": {"agree": 0, "disagree": 2, "too_close_to_tell": 1}, "mean_difference": -0.0453, "mean_absolute_difference_as_percent_of_the_mean_size": 22.5, "mean_absolute_difference_in_changes_between_members_as_percent_of_their_mean_size": 122.6}}}, {"quantity": "the segregation energy from the second to the top layer, in eV for each atom of the first-named dopant", "methods_and_checks": ["Single points, in VASP unless another code is named, on r²SCAN+rVV10 structures that the learned potential PET-MAD searched, at 0 K with static nuclei. One-shot HSE06 is HSE06's energy and levels on r²SCAN+rVV10's orbitals, without self-consistency. Each member is in the lowest form that was found to keep its phase and its dopants' depth, and their sites in those needn't be alike. r²SCAN+rVV10's segregation energies, against 4 estimated from annealed surfaces (Y in ZrO2 and Al2O3, Ca in MgO and Mg in Al2O3): 143% off on average (our mark is 50%), and 3 are too large in size; 4 of 4 have the right sign. This missed our marks. Their trends across dopants, and the solution energies, are unchecked. A search with twice the effort, from another seed, found a lower form, by over 0.05 eV a cell, in 3 of 35 of the dopants' depths that keep their phase. The largest gain was 1.05 eV a cell, or 70% of their mean solution energy."], "members": [{"member": "HfO2", "r²SCAN+rVV10": -0.32, "r²SCAN": -0.317, "PBEsol": -0.342, "LDA": -0.347, "one-shot HSE06": -0.327}, {"member": "ZrO2", "note": "Its record lists doubts.", "r²SCAN+rVV10": -0.172, "r²SCAN": -0.175, "PBEsol": -0.215, "LDA": -0.228, "one-shot HSE06": -0.193}, {"member": "Hf0.5Zr0.5O2", "note": "Its record lists doubts.", "r²SCAN+rVV10": -0.293, "r²SCAN": -0.285, "PBEsol": -0.299, "LDA": -0.311, "one-shot HSE06": -0.268}], "agreement": {"margin": 0.03, "all methods": {"on_each_member's_sign": {"agree": 3, "disagree": 0}, "on_each_pair's_order": {"agree": 2, "disagree": 0, "too_close_to_tell": 1}}, "r²SCAN against r²SCAN+rVV10": {"on_each_member's_sign": {"agree": 3, "disagree": 0}, "on_each_pair's_order": {"agree": 2, "disagree": 0, "too_close_to_tell": 1}, "mean_difference": 0.00267, "mean_absolute_difference_as_percent_of_the_mean_size": 1.8, "mean_absolute_difference_in_changes_between_members_as_percent_of_their_mean_size": 7.4}, "PBEsol against r²SCAN+rVV10": {"on_each_member's_sign": {"agree": 3, "disagree": 0}, "on_each_pair's_order": {"agree": 2, "disagree": 0, "too_close_to_tell": 1}, "mean_difference": -0.0237, "mean_absolute_difference_as_percent_of_the_mean_size": 9.0, "mean_absolute_difference_in_changes_between_members_as_percent_of_their_mean_size": 25.0}, "LDA against r²SCAN+rVV10": {"on_each_member's_sign": {"agree": 3, "disagree": 0}, "on_each_pair's_order": {"agree": 2, "disagree": 0, "too_close_to_tell": 1}, "mean_difference": -0.0337, "mean_absolute_difference_as_percent_of_the_mean_size": 12.9, "mean_absolute_difference_in_changes_between_members_as_percent_of_their_mean_size": 25.7}, "one-shot HSE06 against r²SCAN+rVV10": {"on_each_member's_sign": {"agree": 3, "disagree": 0}, "on_each_pair's_order": {"agree": 2, "disagree": 0, "too_close_to_tell": 1}, "mean_difference": -0.001, "mean_absolute_difference_as_percent_of_the_mean_size": 6.8, "mean_absolute_difference_in_changes_between_members_as_percent_of_their_mean_size": 31.1}}}, {"quantity": "the solution energy in the middle, against the dopants' and the host's own compounds, in eV for each atom of the first-named dopant", "methods_and_checks": ["Single points, in VASP unless another code is named, on r²SCAN+rVV10 structures that the learned potential PET-MAD searched, at 0 K with static nuclei. One-shot HSE06 is HSE06's energy and levels on r²SCAN+rVV10's orbitals, without self-consistency. Each member is in the lowest form that was found to keep its phase and its dopants' depth, and their sites in those needn't be alike. r²SCAN+rVV10's segregation energies, against 4 estimated from annealed surfaces (Y in ZrO2 and Al2O3, Ca in MgO and Mg in Al2O3): 143% off on average (our mark is 50%), and 3 are too large in size; 4 of 4 have the right sign. This missed our marks. Their trends across dopants, and the solution energies, are unchecked. A search with twice the effort, from another seed, found a lower form, by over 0.05 eV a cell, in 3 of 35 of the dopants' depths that keep their phase. The largest gain was 1.05 eV a cell, or 70% of their mean solution energy."], "members": [{"member": "HfO2", "r²SCAN+rVV10": 0.118, "r²SCAN": 0.091, "PBEsol": 0.087, "LDA": 0.127, "one-shot HSE06": 0.091}, {"member": "ZrO2", "note": "Its record lists doubts.", "r²SCAN+rVV10": -0.009, "r²SCAN": -0.021, "PBEsol": 0.052, "LDA": 0.176, "one-shot HSE06": 0.123}, {"member": "Hf0.5Zr0.5O2", "note": "Its record lists doubts.", "r²SCAN+rVV10": 0.029, "r²SCAN": 0.017, "PBEsol": 0.061, "LDA": 0.188, "one-shot HSE06": 0.132}], "agreement": {"margin": 0.03, "all methods": {"on_each_member's_sign": {"agree": 1, "disagree": 0, "too_close_to_tell": 2}, "on_each_pair's_order": {"agree": 0, "disagree": 2, "too_close_to_tell": 1}}, "r²SCAN against r²SCAN+rVV10": {"on_each_member's_sign": {"agree": 1, "disagree": 0, "too_close_to_tell": 2}, "on_each_pair's_order": {"agree": 3, "disagree": 0}, "mean_difference": -0.017, "mean_absolute_difference_as_percent_of_the_mean_size": 32.7, "mean_absolute_difference_in_changes_between_members_as_percent_of_their_mean_size": 11.8}, "PBEsol against r²SCAN+rVV10": {"on_each_member's_sign": {"agree": 1, "disagree": 0, "too_close_to_tell": 2}, "on_each_pair's_order": {"agree": 1, "disagree": 0, "too_close_to_tell": 2}, "mean_difference": 0.0207, "mean_absolute_difference_as_percent_of_the_mean_size": 79.5, "mean_absolute_difference_in_changes_between_members_as_percent_of_their_mean_size": 72.4}, "LDA against r²SCAN+rVV10": {"on_each_member's_sign": {"agree": 1, "disagree": 0, "too_close_to_tell": 2}, "on_each_pair's_order": {"agree": 0, "disagree": 2, "too_close_to_tell": 1}, "mean_difference": 0.118, "mean_absolute_difference_as_percent_of_the_mean_size": 226.3, "mean_absolute_difference_in_changes_between_members_as_percent_of_their_mean_size": 138.6}, "one-shot HSE06 against r²SCAN+rVV10": {"on_each_member's_sign": {"agree": 1, "disagree": 0, "too_close_to_tell": 2}, "on_each_pair's_order": {"agree": 0, "disagree": 2, "too_close_to_tell": 1}, "mean_difference": 0.0693, "mean_absolute_difference_as_percent_of_the_mean_size": 167.9, "mean_absolute_difference_in_changes_between_members_as_percent_of_their_mean_size": 125.2}}}, {"quantity": "the solution energy in the top layer, against the dopants' and the host's own compounds, in eV for each atom of the first-named dopant", "methods_and_checks": ["Single points, in VASP unless another code is named, on r²SCAN+rVV10 structures that the learned potential PET-MAD searched, at 0 K with static nuclei. One-shot HSE06 is HSE06's energy and levels on r²SCAN+rVV10's orbitals, without self-consistency. Each member is in the lowest form that was found to keep its phase and its dopants' depth, and their sites in those needn't be alike. r²SCAN+rVV10's segregation energies, against 4 estimated from annealed surfaces (Y in ZrO2 and Al2O3, Ca in MgO and Mg in Al2O3): 143% off on average (our mark is 50%), and 3 are too large in size; 4 of 4 have the right sign. This missed our marks. Their trends across dopants, and the solution energies, are unchecked. A search with twice the effort, from another seed, found a lower form, by over 0.05 eV a cell, in 3 of 35 of the dopants' depths that keep their phase. The largest gain was 1.05 eV a cell, or 70% of their mean solution energy."], "members": [{"member": "HfO2", "r²SCAN+rVV10": -0.663, "r²SCAN": -0.659, "PBEsol": -0.661, "LDA": -0.624, "one-shot HSE06": -0.636}, {"member": "ZrO2", "note": "Its record lists doubts.", "r²SCAN+rVV10": -0.506, "r²SCAN": -0.512, "PBEsol": -0.507, "LDA": -0.47, "one-shot HSE06": -0.5}, {"member": "Hf0.5Zr0.5O2", "note": "Its record lists doubts.", "r²SCAN+rVV10": -0.628, "r²SCAN": -0.62, "PBEsol": -0.605, "LDA": -0.579, "one-shot HSE06": -0.591}], "agreement": {"margin": 0.03, "all methods": {"on_each_member's_sign": {"agree": 3, "disagree": 0}, "on_each_pair's_order": {"agree": 3, "disagree": 0}}, "r²SCAN against r²SCAN+rVV10": {"on_each_member's_sign": {"agree": 3, "disagree": 0}, "on_each_pair's_order": {"agree": 3, "disagree": 0}, "mean_difference": 0.002, "mean_absolute_difference_as_percent_of_the_mean_size": 1.0, "mean_absolute_difference_in_changes_between_members_as_percent_of_their_mean_size": 8.9}, "PBEsol against r²SCAN+rVV10": {"on_each_member's_sign": {"agree": 3, "disagree": 0}, "on_each_pair's_order": {"agree": 3, "disagree": 0}, "mean_difference": 0.008, "mean_absolute_difference_as_percent_of_the_mean_size": 1.4, "mean_absolute_difference_in_changes_between_members_as_percent_of_their_mean_size": 15.3}, "LDA against r²SCAN+rVV10": {"on_each_member's_sign": {"agree": 3, "disagree": 0}, "on_each_pair's_order": {"agree": 3, "disagree": 0}, "mean_difference": 0.0413, "mean_absolute_difference_as_percent_of_the_mean_size": 6.9, "mean_absolute_difference_in_changes_between_members_as_percent_of_their_mean_size": 8.3}, "one-shot HSE06 against r²SCAN+rVV10": {"on_each_member's_sign": {"agree": 3, "disagree": 0}, "on_each_pair's_order": {"agree": 3, "disagree": 0}, "mean_difference": 0.0233, "mean_absolute_difference_as_percent_of_the_mean_size": 3.9, "mean_absolute_difference_in_changes_between_members_as_percent_of_their_mean_size": 19.7}}}, {"quantity": "the change in the top's vacuum level over the bottom's, with the dopants in the top layer, in eV", "methods_and_checks": ["Single points, in VASP unless another code is named, on r²SCAN+rVV10 structures that the learned potential PET-MAD searched, at 0 K with static nuclei. One-shot HSE06 is HSE06's energy and levels on r²SCAN+rVV10's orbitals, without self-consistency. Each member is in the lowest form that was found to keep its phase and its dopants' depth, and their sites in those needn't be alike. It hasn't been checked against measurements. A search with twice the effort, from another seed, found a lower form, by over 0.05 eV a cell, in 3 of 35 of the dopants' depths that keep their phase. The largest gain was 1.05 eV a cell, or 70% of their mean solution energy. A doped film often has several nearly tied forms, and which is lowest can change the vacuum's step by 1 eV, or as much as its whole size."], "members": [{"member": "HfO2", "r²SCAN+rVV10": -0.2, "r²SCAN": -0.2, "PBEsol": -0.19, "LDA": -0.18}, {"member": "ZrO2", "note": "Its record lists doubts.", "r²SCAN+rVV10": -0.13, "r²SCAN": -0.13, "PBEsol": -0.12, "LDA": -0.13}, {"member": "Hf0.5Zr0.5O2", "note": "Its record lists doubts.", "r²SCAN+rVV10": -0.18, "r²SCAN": -0.18, "PBEsol": -0.17, "LDA": -0.17}], "agreement": {"margin": 0.05, "all methods": {"on_each_member's_sign": {"agree": 3, "disagree": 0}, "on_each_pair's_order": {"agree": 0, "disagree": 0, "too_close_to_tell": 3}}, "r²SCAN against r²SCAN+rVV10": {"on_each_member's_sign": {"agree": 3, "disagree": 0}, "on_each_pair's_order": {"agree": 1, "disagree": 0, "too_close_to_tell": 2}, "mean_difference": 0.0, "mean_absolute_difference_as_percent_of_the_mean_size": 0.0, "mean_absolute_difference_in_changes_between_members_as_percent_of_their_mean_size": null}, "PBEsol against r²SCAN+rVV10": {"on_each_member's_sign": {"agree": 3, "disagree": 0}, "on_each_pair's_order": {"agree": 1, "disagree": 0, "too_close_to_tell": 2}, "mean_difference": 0.01, "mean_absolute_difference_as_percent_of_the_mean_size": 5.9, "mean_absolute_difference_in_changes_between_members_as_percent_of_their_mean_size": null}, "LDA against r²SCAN+rVV10": {"on_each_member's_sign": {"agree": 3, "disagree": 0}, "on_each_pair's_order": {"agree": 0, "disagree": 0, "too_close_to_tell": 3}, "mean_difference": 0.01, "mean_absolute_difference_as_percent_of_the_mean_size": 5.9, "mean_absolute_difference_in_changes_between_members_as_percent_of_their_mean_size": null}}}]}